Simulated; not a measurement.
{"material": "amorphous SiO₂/largely crystalline HfO₂ with an oxide layer of 50% Dy and 50% Pa", "family": "dipole layers between amorphous silica and largely crystalline hafnia", "design": {"dopant": "Dy", "codopant": "Pa", "share": 50}, "added_cations_1e14_per_cm2": {"Dy": 3.63, "Pa": 3.63}, "method": "Learned potentials made this structure. NEP89 quenched the two films, and PET-MAD relaxed them, and then, with every mass set to 25 u, melted the middle of the stack at 5000 K, held it at 3200 K for 4.5 ps, cooled it to 1400 K in 9 ps and then to 100 K, and relaxed it. r²SCAN in our DFT code at 500 eV (PAW, Γ point, dipole correction) then relaxed it for up to 12 steps, towards 0.12 eV/Å. Atoms tagged 0 stayed where the potentials put them, and those tagged 2 moved as one body. The undoped stacks' and crystalline oxides' values were calculated beforehand in our DFT code, with the same PAW files. A threshold shift is the vacuum step of a blank, which is the same stack with a layer of HfO₂, less this stack's. The learned potential is poor for open 4f shells, so it melted Y in place of Dy, and only the DFT relaxation tells the two apart. There Dy is trivalent, with its 4f electrons held in the core, so their levels are left out of the gap.", "check_against_measurements": "This method missed its check: for six elements, differences between mean shifts were 0.32 V off, where 0.25 was allowed and predicting no change gives 0.44. That supports a large change's direction, and not its size. The other quantities are unchecked. Measured with Dy alone, in other stacks: about −0.25 V from a 1 nm cap, of which an unknown share reached the interface (Van Elshocht et al., Journal of Vacuum Science and Technology B 27, 209, 2009). No measured shift was compared for Pa.", "limits": "There is no silicon channel, gate metal or fixed charge, and the layer was put at the interface by hand. The potentials have no explicit long-range electrostatics. PET-MAD's energies favour large dipoles more than r²SCAN's do, so it probably exaggerates differences between layers. The slab's free faces can set its gap. The melt's height is fixed by an assumed volume for each oxide, which the added thickness mostly repeats.", "note": "This is one small glass. Its step scatters from glass to glass by 0.6 to 1.2 V, depending on the layer, so only the mean of many is a prediction. A state's shares are as our DFT code divides it among the atoms, and another division would give other shares.", "caution": "Some of these results are doubtful; see the notes after them.", "zero_of_the_shifts": "The blank only adds HfO₂ to HfO₂, which should shift nothing, yet its vacuum step lies 0.26 ± 0.05 V from that of the stack with no layer, for an unknown cause. So the zero of these shifts is unsure by about that much, and those from the blank were mostly more negative than the measured ones. This layer's mean shift is negative from the blank and positive from the stack with no layer, so the calculation doesn't show which way it moves a threshold.", "threshold_shift_of_all_cells_V": {"mean": -0.192, "standard_error": 0.068, "cells": 128, "mean_from_the_stack_with_no_layer": 0.073}, "r2SCAN": {"vacuum_step_hafnia_less_silica_eV": -1.902, "slab_gap_eV": 3.089, "highest_filled_state_shares": {"Si": 0.0, "O": 0.95, "Hf": 0.05, "Dy": 0.0, "Pa": 0.0}, "lowest_empty_state_shares": {"Si": 0.0, "O": 0.11, "Hf": 0.01, "Dy": 0.0, "Pa": 0.87}, "threshold_shift_V": -0.403, "largest_force_left_eV_per_angstrom": 0.116, "dopants": {"Dy": {"effective_coordination_number": 5.7, "oxygen_bond_angstrom": 2.274, "share_of_its_oxygens_on_Si": 0.41, "share_of_its_oxygens_on_Hf": 0.55}, "Pa": {"effective_coordination_number": 5.48, "oxygen_bond_angstrom": 2.173, "share_of_its_oxygens_on_Si": 0.35, "share_of_its_oxygens_on_Hf": 0.45}}, "Si_O_Si_bridges": 40, "oxygens_on_one_Si": 16, "O_O_bonds": 0}, "structure_from_the_learned_potentials": {"cell_angstrom": [10.5, 10.5, 30.0], "elements": "Si O Si Si Si O O Si O O Si O O O O O Si O Si O O O O Si O Si Si O O O O Si O O O Si Si Si O O O Si Si Si Si O Si O O O O O O Si O O Si O O O O O O O O O Si O O Si O O Hf Hf O O O O Hf O Hf O O O O O O O Hf O O O O Hf Hf O O O Hf Hf O O Hf Hf O O O Hf O O O O O O O Hf Hf O Hf O O O O O O O O Hf O Hf O Hf Hf O O Hf O Hf O Hf O Hf Hf O O Dy O Dy O Pa O O Pa O O Dy Pa O O Dy O O O O Pa O O O", "tags": "000101000001100001110101011000110100001110110110101011000011010011101011212221211122111211212222122122212211221122212211112211121211211221221111111111111111111111111111", "positions_angstrom": [[4.517, 4.554, 6.388], [3.075, 4.313, 7.082], [4.161, 9.939, 6.406], [8.205, 9.377, 10.408], [8.043, 7.101, 6.471], [4.22, 0.818, 10.478], [4.951, 3.144, 5.732], [3.866, 0.668, 8.886], [1.1, 3.578, 8.748], [8.564, 9.489, 8.837], [5.426, 1.963, 6.749], [8.413, 8.22, 13.674], [7.774, 0.373, 10.86], [9.339, 2.092, 8.477], [1.422, 2.11, 6.641], [8.844, 5.83, 5.875], [1.598, 0.598, 7.222], [6.118, 2.046, 11.923], [4.524, 1.63, 11.875], [9.468, 8.943, 11.371], [9.036, 8.365, 6.533], [1.957, 5.163, 12.66], [6.899, 2.22, 7.315], [9.964, 3.25, 12.24], [2.257, 0.732, 8.7], [6.168, 7.02, 11.079], [9.829, 8.602, 12.927], [7.51, 6.721, 7.969], [4.508, 1.939, 8.103], [8.569, 0.456, 6.58], [4.71, 7.419, 11.708], [4.324, 7.134, 13.247], [5.689, 4.797, 7.495], [2.649, 3.502, 14.526], [2.621, 10.382, 6.186], [6.006, 6.187, 8.268], [9.541, 4.578, 6.59], [8.461, 1.982, 7.095], [7.128, 4.488, 14.837], [5.779, 6.076, 9.823], [0.149, 9.74, 13.752], [9.264, 9.726, 7.37], [2.318, 3.575, 12.951], [1.521, 6.434, 13.571], [1.624, 3.633, 7.196], [4.331, 0.651, 13.185], [4.592, 1.039, 14.783], [5.227, 0.574, 5.934], [7.449, 0.264, 13.513], [0.638, 4.596, 6.331], [0.973, 2.697, 12.555], [5.017, 7.252, 7.547], [5.677, 0.105, 15.524], [4.943, 7.754, 17.058], [9.304, 4.631, 8.224], [4.519, 5.859, 5.397], [5.155, 7.275, 5.92], [0.322, 10.137, 7.414], [9.708, 4.551, 13.071], [5.242, 2.517, 14.802], [6.736, 7.377, 5.536], [4.52, 5.599, 13.708], [4.384, 8.617, 5.499], [4.37, 9.854, 8.045], [9.114, 10.444, 18.622], [9.756, 3.517, 10.662], [7.492, 1.222, 12.196], [8.979, 3.137, 6.074], [6.949, 8.377, 10.591], [10.008, 3.449, 9.109], [3.546, 2.929, 12.058], [0.518, 8.539, 16.665], [3.633, 2.893, 23.082], [1.73, 6.621, 20.518], [8.876, 1.482, 22.597], [3.635, 1.521, 24.557], [1.886, 4.011, 22.78], [1.856, 10.305, 18.809], [0.134, 2.896, 23.078], [7.139, 2.619, 21.001], [5.334, 1.096, 20.431], [1.76, 2.499, 18.829], [5.381, 1.482, 22.596], [3.631, 6.781, 24.528], [3.582, 3.656, 17.077], [0.105, 7.974, 20.889], [3.55, 10.497, 20.732], [1.888, 9.268, 22.768], [5.563, 6.758, 20.489], [3.604, 8.695, 16.926], [7.133, 4.342, 24.601], [8.806, 5.08, 18.868], [3.63, 4.339, 24.603], [0.136, 8.151, 23.049], [5.381, 5.489, 24.166], [8.882, 4.008, 22.786], [9.494, 7.549, 18.629], [3.639, 9.577, 24.587], [8.886, 0.226, 24.174], [0.118, 9.245, 19.1], [5.381, 4.009, 22.79], [0.135, 4.341, 24.595], [7.136, 8.148, 23.053], [3.644, 3.649, 19.083], [0.132, 6.781, 24.52], [5.379, 6.736, 22.574], [3.548, 2.589, 20.881], [8.853, 6.615, 20.371], [5.39, 9.266, 22.771], [1.885, 6.741, 22.57], [5.029, 10.388, 18.698], [6.626, 4.261, 17.41], [7.13, 1.523, 24.558], [0.137, 9.579, 24.587], [0.135, 1.522, 24.548], [8.848, 1.185, 20.392], [3.637, 8.148, 23.05], [7.13, 6.781, 24.529], [6.993, 3.935, 19.453], [3.619, 7.7, 20.848], [7.114, 0.225, 20.145], [9.086, 5.985, 15.935], [8.877, 6.737, 22.571], [7.14, 9.578, 24.592], [5.441, 2.509, 19.017], [2.151, 4.998, 19.463], [0.108, 0.095, 20.681], [1.885, 5.489, 24.159], [7.178, 5.451, 20.75], [7.13, 2.895, 23.083], [0.184, 2.615, 20.952], [6.813, 9.143, 14.712], [8.883, 5.489, 24.161], [1.776, 7.711, 18.852], [7.194, 7.915, 20.86], [5.388, 0.227, 24.175], [1.889, 1.485, 22.595], [0.1, 3.904, 19.376], [8.886, 9.266, 22.769], [1.889, 0.227, 24.172], [5.255, 8.102, 14.129], [1.847, 1.195, 20.452], [3.513, 9.159, 19.114], [6.374, 8.386, 16.636], [8.855, 2.677, 18.997], [7.057, 10.435, 17.708], [10.031, 2.882, 15.288], [2.031, 9.517, 15.428], [0.169, 7.182, 12.999], [4.938, 4.442, 15.49], [2.736, 7.577, 13.522], [0.664, 0.656, 16.094], [0.305, 6.565, 17.039], [0.385, 4.345, 17.354], [7.048, 6.196, 12.088], [1.724, 2.615, 16.309], [8.458, 3.893, 16.466], [4.658, 6.302, 16.436], [0.024, 5.43, 20.717], [8.335, 5.945, 13.683], [8.835, 2.089, 12.633], [1.346, 6.192, 15.169], [7.944, 1.789, 16.467], [3.167, 0.896, 15.526], [9.382, 0.829, 15.044], [5.045, 7.639, 18.707], [5.026, 5.002, 19.654], [8.388, 9.75, 15.921]]}, "structure_after_r2SCAN": {"cell_angstrom": [10.5, 10.5, 30.0], "elements": "Si O Si Si Si O O Si O O Si O O O O O Si O Si O O O O Si O Si Si O O O O Si O O O Si Si Si O O O Si Si Si Si O Si O O O O O O Si O O Si O O O O O O O O O Si O O Si O O Hf Hf O O O O Hf O Hf O O O O O O O Hf O O O O Hf Hf O O O Hf Hf O O Hf Hf O O O Hf O O O O O O O Hf Hf O Hf O O O O O O O O Hf O Hf O Hf Hf O O Hf O Hf O Hf O Hf Hf O O Dy O Dy O Pa O O Pa O O Dy Pa O O Dy O O O O Pa O O O", "tags": "000101000001100001110101011000110100001110110110101011000011010011101011212221211122111211212222122122212211221122212211112211121211211221221111111111111111111111111111", "positions_angstrom": [[4.517, 4.554, 6.388], [3.075, 4.313, 7.082], [4.161, 9.939, 6.406], [8.098, 9.369, 10.371], [8.043, 7.101, 6.471], [4.2, 0.807, 10.475], [4.951, 3.144, 5.732], [3.866, 0.668, 8.886], [1.1, 3.578, 8.748], [8.564, 9.489, 8.837], [5.426, 1.963, 6.749], [8.305, 8.135, 13.686], [7.628, 0.361, 10.813], [9.339, 2.092, 8.477], [1.422, 2.11, 6.641], [8.844, 5.83, 5.875], [1.598, 0.598, 7.222], [6.031, 2.048, 11.963], [4.443, 1.615, 11.872], [9.327, 8.952, 11.372], [9.036, 8.365, 6.533], [1.834, 5.126, 12.599], [6.899, 2.22, 7.315], [9.875, 3.203, 12.233], [2.257, 0.732, 8.7], [6.071, 7.009, 11.053], [9.689, 8.538, 12.897], [7.51, 6.721, 7.969], [4.508, 1.939, 8.103], [8.569, 0.456, 6.58], [4.6, 7.395, 11.656], [4.201, 7.1, 13.191], [5.689, 4.797, 7.495], [2.529, 3.498, 14.505], [2.621, 10.382, 6.186], [6.006, 6.187, 8.268], [9.541, 4.578, 6.59], [8.461, 1.982, 7.095], [6.977, 4.444, 14.869], [5.737, 6.033, 9.812], [0.01, 9.651, 13.755], [9.264, 9.726, 7.37], [2.216, 3.552, 12.925], [1.396, 6.427, 13.466], [1.624, 3.633, 7.196], [4.21, 0.598, 13.142], [4.425, 0.97, 14.741], [5.227, 0.574, 5.934], [7.337, 0.192, 13.464], [0.638, 4.596, 6.331], [0.878, 2.651, 12.564], [5.017, 7.252, 7.547], [5.519, 0.046, 15.48], [4.783, 7.698, 17.003], [9.304, 4.631, 8.224], [4.519, 5.859, 5.397], [5.155, 7.275, 5.92], [0.322, 10.137, 7.414], [9.588, 4.497, 13.063], [5.06, 2.45, 14.786], [6.736, 7.377, 5.536], [4.371, 5.573, 13.694], [4.384, 8.617, 5.499], [4.37, 9.854, 8.045], [8.858, 10.319, 18.565], [9.724, 3.497, 10.66], [7.387, 1.183, 12.168], [8.979, 3.137, 6.074], [6.85, 8.358, 10.539], [10.008, 3.449, 9.109], [3.451, 2.905, 12.049], [0.333, 8.513, 16.699], [3.368, 2.722, 23.005], [1.472, 6.483, 20.451], [8.611, 1.311, 22.52], [3.37, 1.35, 24.479], [1.621, 3.84, 22.703], [1.622, 10.166, 18.738], [-0.131, 2.726, 23.0], [6.891, 2.475, 20.919], [5.077, 0.936, 20.36], [1.514, 2.362, 18.728], [5.117, 1.312, 22.519], [3.366, 6.61, 24.45], [3.382, 3.601, 17.022], [-0.153, 7.827, 20.805], [3.294, 10.329, 20.674], [1.623, 9.097, 22.691], [5.306, 6.612, 20.419], [3.413, 8.586, 16.834], [6.869, 4.171, 24.524], [8.522, 4.923, 18.77], [3.365, 4.168, 24.525], [-0.128, 7.98, 22.971], [5.117, 5.318, 24.089], [8.617, 3.837, 22.708], [9.278, 7.397, 18.54], [3.374, 9.406, 24.509], [8.621, 0.056, 24.097], [-0.135, 9.127, 18.995], [5.116, 3.838, 22.713], [-0.129, 4.17, 24.518], [6.871, 7.977, 22.975], [3.398, 3.505, 19.018], [-0.132, 6.61, 24.443], [5.114, 6.565, 22.497], [3.29, 2.423, 20.804], [8.591, 6.481, 20.276], [5.126, 9.095, 22.694], [1.621, 6.57, 22.493], [4.782, 10.25, 18.634], [6.383, 4.063, 17.333], [6.866, 1.352, 24.48], [-0.127, 9.408, 24.509], [-0.13, 1.351, 24.47], [8.601, 1.048, 20.311], [3.373, 7.978, 22.973], [6.866, 6.61, 24.452], [6.712, 3.791, 19.388], [3.357, 7.545, 20.776], [6.865, 0.092, 20.07], [8.941, 5.898, 15.92], [8.613, 6.566, 22.494], [6.875, 9.407, 24.514], [5.185, 2.348, 18.941], [1.906, 4.825, 19.476], [-0.138, -0.046, 20.599], [1.62, 5.318, 24.082], [6.923, 5.314, 20.665], [6.866, 2.724, 23.006], [-0.068, 2.469, 20.867], [6.681, 9.088, 14.672], [8.618, 5.318, 24.084], [1.544, 7.542, 18.768], [6.936, 7.766, 20.779], [5.124, 0.056, 24.098], [1.624, 1.314, 22.518], [-0.134, 3.77, 19.315], [8.621, 9.095, 22.692], [1.624, 0.056, 24.095], [5.118, 8.059, 14.098], [1.6, 1.043, 20.37], [3.273, 9.021, 19.055], [6.213, 8.363, 16.618], [8.608, 2.534, 18.895], [6.818, 10.435, 17.61], [9.867, 2.807, 15.294], [1.839, 9.434, 15.375], [0.047, 7.137, 12.86], [4.778, 4.372, 15.45], [2.61, 7.564, 13.416], [0.496, 0.582, 16.004], [0.146, 6.518, 16.969], [0.167, 4.302, 17.308], [6.918, 6.197, 12.101], [1.532, 2.548, 16.252], [8.29, 3.826, 16.492], [4.601, 6.236, 16.37], [-0.251, 5.298, 20.62], [8.187, 5.865, 13.688], [8.753, 2.022, 12.602], [1.17, 6.263, 15.068], [7.783, 1.729, 16.351], [2.99, 0.82, 15.465], [9.231, 0.794, 14.972], [4.82, 7.524, 18.647], [4.774, 4.858, 19.582], [8.218, 9.743, 15.871]]}, "notes_on_the_results": {"known_limit": "Where our DFT code holds a lanthanide's 4f shell in the core, it uses pslibrary's PAW files with an added f projector. That projector was set by agreement with VASP, so a repeat in VASP isn't wholly independent. "}, "run_times": ["melt and quench of 2 cells with the learned potential PET-MAD, 64 runs (168 atoms): 2,068 to 5,717 s each on 4 vCPUs (AMD EPYC, Intel Xeon).", "r²SCAN relaxation in our DFT code, 128 runs (168 atoms): 324 to 1,745 s each on 16 vCPUs (AMD EPYC, Intel Xeon).", "HSE06 single point in our DFT code, 4 runs (168 atoms): 558 to 1,203 s each on 16 vCPUs (AMD EPYC, Intel Xeon)."]}